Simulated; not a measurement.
{"property": "hyperfine couplings of a paramagnetic defect, as ESR and ENDOR would see them", "host": "3C-SiC", "formula": "SiC", "defect": "B on a site of C next to B on a site of Si", "symbol": "B_C–B_Si", "charge": 1, "spin_S": "1/2", "method": "Every coupling is calculated by DFT, and not measured, in the plane-wave PAW program VASP 6.6.1 (a patched build), with the tensors as in Szász, Hornos, Marsman and Gali (Phys. Rev. B 88, 075202). Each is under its method's name: the screened hybrid HSE06; DD-PBE0, an unscreened hybrid with a share of 1/ε∞ = 0.153 of exact exchange (with ε∞ from r²SCAN in our DFT code); the meta-GGA r²SCAN; or the GGA PBEsol. With less exact exchange a trapped carrier tends to spread further. The cell has 216 sites, on r²SCAN's lattice from our DFT code, with the Γ point alone, a cutoff of 400 eV and the PAW files B, C and Si_GW. The starting structure and the spin came from an earlier search over sites, shapes and spins, in r²SCAN and HSE06 in our DFT code. HSE06 relaxed it at that spin, aiming at forces under 0.05 eV/Å. Each method was then made self-consistent at that one structure and spin, from HSE06's orbitals. The contact term includes VASP's perturbative term for the core's polarisation at B and C, which VASP finds with a GGA's potential in every method. It leaves out the frozen core's polarisation at Si. The calculation is scalar-relativistic, with no spin–orbit coupling, and so has no g shift and no orbital term. It has no vibrations either. Nuclear spins, moments and abundances are from EasySpin's table, after Stone (IAEA INDC(NDS)-0658 and 0650).", "lab_check": "For nuclei other than transition-metal guests' own, the method passed its check against 73 measured couplings of 45 centres: HSE06's median error in a coupling's size was 7%, with 65 within 30%. DD-PBE0's was 7%, r²SCAN's 10% and PBEsol's 19%. HSE06's median error in 16 measured quadrupole couplings' sizes was 8%, and 58 of 71 centres had the point group of their source's model. Signs weren't checked, and many of the measured values were read from abstracts or from others' tables. Another 8 measured centres have no finished calculation.", "known_error": "In tests in HSE06 on a few centres, the largest coupling of the atom with the most spin changed by up to 7% in a cell twice as large (5 centres, in SiC, AlN, Si₃N₄ and HfO₂), by up to 3% with a higher cutoff and finer grids (9 centres), and by under 1% when relaxed further (10). In the first two of those tests, weaker couplings changed by up to 11% and 6%. All of those were at the Γ point. For five more centres in smaller cells of InGaZnO₄, In₂O₃ and ZnO, three of them at a mean-value point, the higher cutoff and finer grids changed none by over 4%. In narrower gaps the spin reaches further, and the errors are larger: for Se⁺ in Si, in PBEsol, 512 sites on a mesh changed the nearest Si's coupling by about 20%, and a weaker one by over a factor of two. Each PAW file was tested on a few small radicals or free ions, against all-electron X2C in PySCF in the same functional, with the coupling's operator by our own code. Each isotope below has VASP's error in a for the worst test with s-like spin, and for the worst with pure p or d spin, whose a comes from polarisation alone, where there was such a test. Those errors are percentages of the all-electron HSE06 value, and a positive one lies on the side away from zero. With p or d spin, much of r²SCAN's and PBEsol's difference from HSE06 in a is this error in the core's treatment, so b and the atoms' spins compare the functionals more fairly. The field gradients weren't tested in that way. Quadrupole couplings of B, Zn, Ga, Ge and In may be somewhat off. Searching 61 defects again, with three times the random moves, found a lower state at 7 of their 183 stable charges (4%).", "definitions": "Couplings are for H = S·A·I, with the state's whole spin S, and include the sign of the isotope's magnetic moment. The isotropic part a is the contact term. The axial part b is half of the dipolar principal value of largest size, so an axial tensor has a + 2b along its axis and a − b across it. At g = 2, 28.0 MHz splits a line by 1 mT. Vzz is the electric field gradient's principal value of largest size, and η is |Vxx − Vyy|/|Vzz|. In the methods other than HSE06, b and Vzz are from the principal values whose axes lie nearest to HSE06's. An atom's spin is the net spin, in electrons, of all the space that is nearer to it than to any other atom, so a vacancy's is shared among its neighbours. The parts by angular momentum are those within its PAW sphere, which misses much of a diffuse orbital and can take in some of a neighbour's. Places are in Å from the defect's middle. They and the axes are in the Cartesian frame of the primitive cell below. A small v is a vacancy.", "notes": ["In HSE06 18% of the net spin lies on the half of the cell's atoms that are furthest from the defect and from its main spins, so its couplings probably depend on the cell's size.", "No mesh was run in this host to show the one k-point's error. In most centres in 4H-SiC a mesh moves some shell's coupling by over a tenth in PBEsol, so some here are probably as rough."], "structure_in_HSE06": {"in_words": "One B lies 0.44 Å from a 4-fold site of Si, with 3 C at 1.64 Å. One B lies on a 4-fold site of C, with 3 Si at 1.93 to 1.99 Å. Those two atoms are 2.51 Å apart.", "atoms_as_element_x_y_z_spin": ["B -0.74 0.70 0.73 0.00", "B 0.74 -0.70 -0.73 0.28", "C -1.49 -0.53 1.49 0.00", "C 0.51 1.46 1.48 0.01", "C -1.48 1.46 -0.51 0.01", "Si 1.76 0.56 -1.77 0.00", "Si 1.74 -1.81 0.57 0.05", "Si -0.57 -1.81 -1.74 0.05"]}, "spin_on_all_atoms_by_element": {"HSE06": {"B": 0.28, "C": 0.56, "Si": 0.16}, "DD-PBE0": {"B": 0.25, "C": 0.59, "Si": 0.16}, "r²SCAN": {"B": 0.22, "C": 0.65, "Si": 0.13}, "PBEsol": {"B": 0.19, "C": 0.64, "Si": 0.16}}, "isotopes": {"¹¹B": {"I": "3/2", "γ/2π_MHz/T": 13.663, "Q_barn": 0.04059, "natural_abundance_percent": 80.1, "tests_on_radicals": {"with s-like spin": {"all_electron_a_in_HSE06_MHz": 375, "VASP's_error_percent": {"HSE06": 1, "r²SCAN": 2, "PBEsol": 4}}, "with pure p spin": {"all_electron_a_in_HSE06_MHz": -22.0, "VASP's_error_percent": {"HSE06": 99, "r²SCAN": -81, "PBEsol": 5}}, "VASP's_error_in_b_in_HSE06_percent": 2}}, "¹³C": {"I": "1/2", "γ/2π_MHz/T": 10.708, "natural_abundance_percent": 1.07, "tests_on_radicals": {"with s-like spin": {"all_electron_a_in_HSE06_MHz": 288, "VASP's_error_percent": {"HSE06": 1, "r²SCAN": 9, "PBEsol": 5}}, "with pure p spin": {"all_electron_a_in_HSE06_MHz": 83.2, "VASP's_error_percent": {"HSE06": 5, "r²SCAN": 40, "PBEsol": 19}}, "VASP's_error_in_b_in_HSE06_percent": 3}}, "²⁹Si": {"I": "1/2", "γ/2π_MHz/T": -8.465, "natural_abundance_percent": 4.6832, "tests_on_radicals": {"with s-like spin": {"all_electron_a_in_HSE06_MHz": -416, "VASP's_error_percent": {"HSE06": 1, "r²SCAN": -5, "PBEsol": 2}}, "with pure p spin": {"all_electron_a_in_HSE06_MHz": -145, "VASP's_error_percent": {"HSE06": 3, "r²SCAN": -15, "PBEsol": 8}}, "VASP's_error_in_b_in_HSE06_percent": -1}}}, "about_the_shells": "No symmetry was imposed on the runs. The approximate point group has those of the crystal's operations that keep the nearby atoms within 0.07 Å (0.2 Å in a flexible network, if its bonds match), and the main spins and their couplings within 15%, in HSE06 or on a mesh if one was run. Spins and tensors are averaged over it, since the supercell and its k-point often have less symmetry than the defect. Where they split like nuclei by more than that, the group found is too low. A shell is the nuclei of one element that lie about as far from the defect's middle and whose principal values match within about 5% of the largest, by symmetry or by chance. Its values are their mean, and its place, neighbours and axis are those of one of them. Only the defect's own atoms, those with the most spin and the most strongly coupled are given, and none that lies nearly as close to the defect's image in the next cell. The values are for one frozen structure, whose spin can be gathered on fewer atoms than ESR finds. A real centre that hops or tunnels between like distortions shows their average, and one on another of the host's sites may differ.", "approximate_point_group": "Cs", "shells": [{"nucleus": "¹¹B", "count": 1, "role": "the defect's own and the one with the most spin in HSE06", "place_Å": "0.74 -0.70 -0.73", "neighbours": "3 Si at 1.93 to 1.99 Å", "spin_on_each_atom": {"HSE06": 0.276, "DD-PBE0": 0.246, "r²SCAN": 0.219, "PBEsol": 0.187}, "spin_in_its_sphere_in_HSE06": {"s": 0.007, "p": 0.167}, "isotropic_a_MHz": {"DD-PBE0": 1.87, "r²SCAN": 19.9}, "core's_part_of_a_in_HSE06_MHz": -29.2, "axial_b_MHz": {"HSE06": 21.8, "DD-PBE0": 19.2, "r²SCAN": 17.2, "PBEsol": 13.8}, "principal_values_in_HSE06_MHz": [44.4, -22.0, -19.9], "axis_of_b_in_HSE06": "0.71 0.00 0.71", "quadrupole_coupling_eQVzz/h_MHz": {"HSE06": 5.11, "DD-PBE0": 5.05, "r²SCAN": 5.12, "PBEsol": 4.77}, "η_in_HSE06": 0.59}, {"nucleus": "¹¹B", "count": 1, "role": "the defect's own", "place_Å": "-0.74 0.70 0.73", "from_the_nearest_atom_with_the_most_spin_Å": 2.51, "neighbours": "3 C at 1.64 Å", "spin_on_each_atom": {"HSE06": 0.003, "DD-PBE0": 0.003, "r²SCAN": 0.003, "PBEsol": 0.004}, "spin_in_its_sphere_in_HSE06": {"p": 0.003}, "isotropic_a_MHz": {"DD-PBE0": -1.97}, "core's_part_of_a_in_HSE06_MHz": -0.6, "axial_b_MHz": {"HSE06": -0.5, "DD-PBE0": -0.47, "r²SCAN": -0.45, "PBEsol": -0.42}, "principal_values_in_HSE06_MHz": [-3.12, -1.83, -1.41], "axis_of_b_in_HSE06": "0.49 0.72 -0.49", "quadrupole_coupling_eQVzz/h_MHz": {"HSE06": 3.9, "DD-PBE0": 3.8, "r²SCAN": 3.8, "PBEsol": 3.53}, "η_in_HSE06": 0.04}, {"nucleus": "¹³C", "count": 2, "place_Å": "2.79 -0.63 1.58", "from_the_nearest_atom_with_the_most_spin_Å": 3.09, "neighbours": "4 Si at 1.88 to 1.90 Å", "spin_on_each_atom": {"HSE06": 0.074, "DD-PBE0": 0.069, "r²SCAN": 0.065, "PBEsol": 0.057}, "spin_in_its_sphere_in_HSE06": {"s": 0.003, "p": 0.045}, "isotropic_a_MHz": {"DD-PBE0": 7.6, "r²SCAN": 12.6}, "core's_part_of_a_in_HSE06_MHz": -9.28, "axial_b_MHz": {"HSE06": 8.24, "DD-PBE0": 7.67, "r²SCAN": 7.25, "PBEsol": 6.08}, "principal_values_in_HSE06_MHz": [25.9, 1.2, 1.09], "axis_of_b_in_HSE06": "0.68 0.05 0.73"}, {"nucleus": "²⁹Si", "count": 2, "place_Å": "1.74 -1.81 0.57", "from_the_nearest_atom_with_the_most_spin_Å": 1.99, "spin_on_each_atom": {"HSE06": 0.055, "DD-PBE0": 0.049, "r²SCAN": 0.04, "PBEsol": 0.04}, "spin_in_its_sphere_in_HSE06": {"p": 0.033, "d": 0.012}, "isotropic_a_MHz": {"DD-PBE0": 7.7, "r²SCAN": 4.04}, "axial_b_MHz": {"HSE06": -12.8, "DD-PBE0": -11.2, "r²SCAN": -9.27, "PBEsol": -8.2}, "principal_values_in_HSE06_MHz": [24.6, 23.2, -14.4], "axis_of_b_in_HSE06": "0.61 -0.49 0.62"}, {"nucleus": "²⁹Si", "count": 1, "place_Å": "1.76 0.56 -1.77", "from_the_nearest_atom_with_the_most_spin_Å": 1.93, "neighbours": "3 C at 1.87 to 1.90 Å and 1 B at 1.93 Å", "spin_on_each_atom": {"HSE06": 0.001, "DD-PBE0": 0.002, "r²SCAN": 0.0, "PBEsol": 0.004}, "spin_in_its_sphere_in_HSE06": {"s": -0.002, "p": -0.005, "d": 0.006}, "isotropic_a_MHz": {"DD-PBE0": 14.9, "r²SCAN": 16.2}, "axial_b_MHz": {"HSE06": 0.62, "DD-PBE0": 0.57, "r²SCAN": 0.74, "PBEsol": 0.51}, "principal_values_in_HSE06_MHz": [18.6, 16.9, 16.6], "axis_of_b_in_HSE06": "0.62 0.48 -0.62"}, {"nucleus": "¹³C", "count": 2, "place_Å": "2.80 -2.82 -0.62", "from_the_nearest_atom_with_the_most_spin_Å": 2.96, "neighbours": "4 Si at 1.88 to 1.91 Å", "spin_on_each_atom": {"HSE06": 0.037, "DD-PBE0": 0.036, "r²SCAN": 0.033, "PBEsol": 0.03}, "spin_in_its_sphere_in_HSE06": {"s": 0.002, "p": 0.023}, "isotropic_a_MHz": {"DD-PBE0": 4.99, "r²SCAN": 7.55}, "core's_part_of_a_in_HSE06_MHz": -4.67, "axial_b_MHz": {"HSE06": 4.31, "DD-PBE0": 4.08, "r²SCAN": 3.83, "PBEsol": 3.31}, "principal_values_in_HSE06_MHz": [14.4, 1.64, 1.34], "axis_of_b_in_HSE06": "0.74 -0.56 0.37"}, {"nucleus": "¹³C", "count": 2, "place_Å": "-3.75 -0.63 -4.97", "from_the_nearest_atom_with_the_most_spin_Å": 6.16, "neighbours": "4 Si at 1.88 to 1.89 Å", "spin_on_each_atom": {"HSE06": 0.021, "DD-PBE0": 0.021, "r²SCAN": 0.022, "PBEsol": 0.02}, "spin_in_its_sphere_in_HSE06": {"s": 0.001, "p": 0.013}, "isotropic_a_MHz": {"DD-PBE0": 2.26}, "core's_part_of_a_in_HSE06_MHz": -2.69, "axial_b_MHz": {"HSE06": 2.41, "DD-PBE0": 2.4, "r²SCAN": 2.48, "PBEsol": 2.22}, "principal_values_in_HSE06_MHz": [7.49, 0.27, 0.25], "axis_of_b_in_HSE06": "0.70 -0.09 0.71"}, {"nucleus": "¹³C", "count": 2, "place_Å": "2.82 1.59 -0.61", "from_the_nearest_atom_with_the_most_spin_Å": 3.1, "neighbours": "4 Si at 1.87 to 1.89 Å", "spin_on_each_atom": {"HSE06": 0.022, "DD-PBE0": 0.022, "r²SCAN": 0.022, "PBEsol": 0.02}, "spin_in_its_sphere_in_HSE06": {"s": 0.001, "p": 0.013}, "isotropic_a_MHz": {"r²SCAN": 3.35}, "core's_part_of_a_in_HSE06_MHz": -2.81, "axial_b_MHz": {"HSE06": 2.53, "DD-PBE0": 2.51, "r²SCAN": 2.49, "PBEsol": 2.26}, "principal_values_in_HSE06_MHz": [6.9, -0.85, -0.5], "axis_of_b_in_HSE06": "0.64 0.48 0.60"}], "agreement_between_methods": {"about": "Each is against HSE06. The overlap is 1 − Σ|s − s′|/Σ(|s| + |s′|) over all atoms, and is 1 where their spins are the same. The counts and the mean are over the shells above that have a principal value of 5 MHz or more in HSE06, and the mean is of the changes' sizes, in the principal value whose axis lies nearest to that of HSE06's largest.", "DD-PBE0": {"overlap_of_the_atoms'_spins": 0.94, "shells_with_the_same_sign_of_a": "7 of 7", "same_strongest_shell": true, "mean_change_in_the_largest_principal_value_percent": 11}, "r²SCAN": {"overlap_of_the_atoms'_spins": 0.88, "shells_with_the_same_sign_of_a": "7 of 7", "same_strongest_shell": true, "mean_change_in_the_largest_principal_value_percent": 18}, "PBEsol": {"overlap_of_the_atoms'_spins": 0.82, "shells_with_the_same_sign_of_a": "6 of 7", "same_strongest_shell": true, "mean_change_in_the_largest_principal_value_percent": 33}}, "host_crystal": {"space_group": "F-43m", "primitive_cell_Å": ["2.1783 -2.1783 0.0000", "-2.1783 0.0000 -2.1783", "2.1783 2.1783 0.0000"], "supercell_matrix": [[-3, 0, 3], [-3, 0, -3], [-3, -6, -3]], "nearest_image_Å": 13.1}, "run_times": ["a rough start in PBEsol or PBEsol+U, an HSE06 relaxation, and the couplings in HSE06 and then in the three other methods, in VASP (216 atoms): 4,499 s on 16 vCPUs (Intel Xeon)."]}